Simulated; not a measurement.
{"formula": "CuMg2(AsO4)2", "space_group": "P-1", "property": "effective masses", "method": {"name": "r²SCAN without spin–orbit coupling or phonons, as the bare bands' conductivity masses, averaged over each edge's carriers at 300 K", "program": "The DFT code and BoltzTraP2 26.3.1", "known_error": "We have no test on magnets or on bands as narrow as its electrons' and holes', whose masses depend strongly on the functional, and whose real carriers often hop as small polarons."}, "notes": ["A carrier's mass is the harmonic mean over directions.", "The distance to the next band is the least at one k-point, among the states within 0.1 eV of the edge.", "The moments are held in their order, which a real crystal may have lost at 300 K. Another order, even of nearly the same energy, can halve or double a heavy mass.", "Values are capped at 50 mₑ. A heavier mass is only rough, and the interpolation's noise can make it far too light.", "The remaining notes are on the crystal's structure and ground state.", "r²SCAN can choose the wrong magnetic order, or give one to a crystal that really has none."], "caution": "Some of these results are doubtful; see the notes after them.", "values": {"electron_mass_mₑ": 20, "electron_masses_by_direction_mₑ": {"along a": 6.9, "at 9° from c": "over 50", "at 9° from the normal to the ac plane": "over 50"}, "electron_density_of_states_mass_mₑ": 17, "effective_density_of_conduction_states_at_300_K_per_cm3": 1.8e+21, "distance_to_the_next_conduction_band_of_its_spin_eV": 2.08, "hole_mass_mₑ": 15, "hole_masses_by_direction_mₑ": {"at 2° from a": 5.1, "at 15° from [1−1−1]": "over 50", "at 22° from [01−1]": "over 50"}, "hole_density_of_states_mass_mₑ": 14, "effective_density_of_valence_states_at_300_K_per_cm3": 1.3e+21, "distance_to_the_next_valence_band_of_its_spin_eV": 0.29}, "structure": {"cell": {"a": 5.06, "b": 5.334, "c": 6.621, "alpha": 69.42, "beta": 87.14, "gamma": 68.8}, "sites": [["Cu", "1a", 0, 0, 0], ["Mg", "2i", 0.2729, 0.232, 0.3127], ["As", "2i", 0.3658, 0.3594, 0.7744], ["O", "2i", 0.1359, 0.6929, 0.6535], ["O", "2i", 0.2358, 0.2054, 0.0102], ["O", "2i", 0.3138, 0.6296, 0.1664], ["O", "2i", 0.4073, 0.1576, 0.6198]], "relaxed_in": "r²SCAN", "starting_structure": "a calculated one from the Open Quantum Materials Database"}, "ground_state": {"method": "r²SCAN", "program": "dft", "energy_above_hull_meV_per_atom": 0, "magnetic_order": "antiferromagnetic"}, "notes_on_the_results": {"notes": ["Electrons: 6.94 mₑ along a, 530 at 9° from c and 1200 at 9° from the normal to the ac plane, with a harmonic mean of 20.5. Their density-of-states mass, with all bands and valleys, is 17.4 mₑ. At the edge's own wavevector, the next band of its spin lies 3.73 eV higher. Among the states within 0.1 eV of the edge, that vertical distance falls to about 2.08 eV.", "Holes: 5.13 mₑ at 2° from a, 160 at 15° from [1−1−1] and 270 at 22° from [01−1], with a harmonic mean of 14.7. Their density-of-states mass, with all bands and valleys, is 14.2 mₑ. At the edge's own wavevector, the next band of its spin lies 0.50 eV lower. Among the states within 0.1 eV of the edge, that vertical distance falls to about 0.29 eV.", "HSE06 puts a band edge in another valley, so the masses may differ from these.", "The gap of these bands, 1.94 eV, is well under HSE06's, 4.29, but HSE06 can overstate the gaps of such compounds, so either may be the nearer.", "The magnetic cell is twice as large as the crystal's primitive cell. That folds the bands, so the next band can be the same one, brought from another wavevector.", "The remaining notes are on the crystal's structure and ground state.", "Without a U, the gap in r²SCAN of a compound with moments on an open d shell can be several times too narrow."]}, "run_times": {"this_property": ["r²SCAN single point with band energies, 4 runs (26 atoms, 160 k-points, spin-polarised): from 59 s (bands at 98 k-points) to 85 s (bands at 320 k-points) on 16 vCPUs (AMD EPYC), summing to 4.9 min.", "BoltzTraP2, band interpolation and Boltzmann transport (26 atoms, 8 bands, 306 irreducible k-points): 4 s on 4 vCPUs (Intel Xeon).", "Together these used 79 vCPU-minutes."]}}